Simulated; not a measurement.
{"formula": "K2Ti(OH)6", "space_group": "R-3", "property": "relaxed structure and formation energy", "method": {"name": "r²SCAN+rVV10", "program": "dft", "known_error": "On layered crystals in our tests, it missed measured formation enthalpies by 0.08 eV per atom and volumes by 1.9% on average. Its competing phases and elements may have used any of our builds. Put on one zero, their energies agreed within 0.13 meV per atom in nine of ten, but about one magnetic run in fifty ended in another state."}, "notes": ["The hull is built from a list of measured and predicted phases of these elements, in the same method. Most of those were relaxed by a learned potential and then loosely by DFT, which in a few left the potential's cell as it was.", "In our tests the cohesive energies of 22 transition metals missed by 0.4 eV per atom on average, and a compound carries its elements' errors in proportion.", "The formation energy leaves out zero-point energy, which matters with so much hydrogen.", "Our list of phases has no other structure of this formula, so none was compared.", "In a wide-gap oxide of Ti, V, Nb, Ta, Mo or W, the gap in r²SCAN+rVV10 is typically 0 to 15% below the measured edge of absorption, by our tests."], "structure": {"cell": {"a": 6.386, "c": 14.092}, "sites": [["K", "6c", 0, 0, 0.3477], ["Ti", "3a", 0, 0, 0], ["O", "18f", -0.0217, 0.2423, 0.0801], ["H", "18f", -0.0034, 0.7679, 0.8529]], "relaxed_in": "r²SCAN+rVV10", "before_relaxation": {"source": "a guess, made by putting other elements into a known structure and scaling its cell", "space_group": "R-3", "cell": {"a": 5.976, "c": 14.145}, "sites": [["K", "6c", 0, 0, 0.3323], ["Ti", "3a", 0, 0, 0], ["O", "18f", 0.006, 0.291, 0.081], ["H", "18f", 0.01, 0.72, 0.85]]}}, "values": {"formation_energy_eV_per_atom": -1.697, "energy_above_hull_meV_per_atom": 61, "cohesive_energy_eV_per_atom": 4.22, "band_gap_eV": 3.61, "gap_is_direct": true, "least_direct_gap_eV": 3.61, "density_g_per_cm3": 2.28, "volume_Å3_per_atom": 11.06, "magnetic_order": "none", "dimensions_of_bonding": 2, "is_polar": false, "nearest_neighbours_Å": {"O–H": 0.96, "Ti–O": 1.98, "K–O": 2.68}, "neighbours": {"K": "6 O (3 at 2.68 and 3 at 2.69 Å)", "Ti": "6 O at 1.98 Å [TiO₆ octahedron]", "O": "1 H at 0.96 Å, 1 Ti at 1.98 Å and 2 K at 2.68 and 2.69 Å", "H": "1 O at 0.96 Å, facing 1 O at 2.30 Å (O–H···O 121°)"}, "shortest_distances_of_other_pairs_Å": {"K–Ti": 3.69, "K–K": 3.71}, "lowest_mixture_of_other_formulas": [{"formula": "KOH·H2O", "space_group": "P2_1/c", "share_of_atoms": 0.467, "formation_energy_eV_per_atom": -1.337, "structure_is_from": "the Materials Project"}, {"formula": "KOH·2H2O", "space_group": "Fdd2", "share_of_atoms": 0.3, "formation_energy_eV_per_atom": -1.254, "structure_is_from": "the Materials Project"}, {"formula": "K2Ti6O13", "space_group": "C2/m", "share_of_atoms": 0.233, "formation_energy_eV_per_atom": -3.245, "structure_is_from": "the Materials Project"}], "energy_above_that_mixture_meV_per_atom": 61}, "notes_on_the_results": {"notes": ["DFT reaches this structure both by itself and after a learned potential has taken the relaxation's first steps. No distortion of lower symmetry was looked for, except any that an order of spins or orbitals brings, so the crystal may be unstable against one.", "The strongest bonds, judged by their lengths, form layers, and the shortest contact between those is H–H at 1.98 Å. Between atoms other than H it is O–O at 2.92 Å.", "The formation energy is relative to bcc K, ω-Ti (lower in r²SCAN+rVV10 than its usual form), O₂ molecules and H₂ molecules.", "No moments survive from a start with parallel spins.", "The band gap is direct, at the zone-boundary point k = (0, 0, 1.5). The conduction bands are as low at the zone-boundary point k = (0.5, 0, 0.5), to within 0.01 eV. Here k is in the reciprocal axes of the conventional cell."]}, "run_times": {"relaxation_and_ground_state": ["The learned potential PET-MAD, first guess at the structure, which DFT may not use (15 atoms): 17 s on 4 vCPUs (AMD EPYC).", "r²SCAN+rVV10 single point, 2 runs (15 atoms, 4×4×4 k-mesh, spin-polarised): 15 to 17 s each on 4 vCPUs (Intel Xeon).", "r²SCAN+rVV10 single point (15 atoms, 7×7×7 k-mesh): 6 s on 16 vCPUs (AMD EPYC).", "r²SCAN+rVV10 relaxation, 2 runs (15 atoms): 4 s (50 k-points, 2 steps) and 5 s (4×4×4 k-mesh, 7 steps) on 16 vCPUs (AMD EPYC).", "r²SCAN+rVV10 relaxation (15 atoms, 50 k-points, 8 steps): 16 s on 4 vCPUs (Intel Xeon).", "r²SCAN+rVV10 single point with band energies, 2 runs (15 atoms, 4×4×4 k-mesh): 4 s (bands at 82 k-points) and 5 s (bands at 55 k-points) on 16 vCPUs (AMD EPYC).", "r²SCAN+rVV10 single point with band energies (15 atoms, 4×4×4 k-mesh, bands at 29 k-points): 11 s on 4 vCPUs (Intel Xeon).", "Together these used 11 vCPU-minutes."]}}